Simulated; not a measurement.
{"formula": "TlCuInF6", "space_group": "Imma", "property": "electric field gradients and quadrupole couplings", "method": {"name": "r²SCAN+U (U = 3 eV on Cu)", "program": "dft", "known_error": "In our tests on 74 crystals, none a known magnet or with a U, 83 quadrupole couplings lay typically 10% from the measured ones, but small ones can be far off, and in four salts with nearly degenerate d orbitals Fe's Mössbauer splittings were mostly 1.6 to 3 times too large."}, "notes": ["The gradients are for atoms at rest. Vzz is the tensor's principal value of largest size. A coupling is the size of eQVzz/h, for the isotope's tabulated quadrupole moment Q (Stone, IAEA, INDC(NDS)-0833, 2021). A site's number counts its element's sites in the structure's order.", "Spin–orbit coupling is left out, which can move the gradients at and beside Tl and In. In our tests it moved some heavy elements' by next to nothing, and Bi's in Bi₂Se₃ by over half.", "We haven't compared a gradient at Tl with measurement, so the known error doesn't cover it.", "The gradients are those of the magnetic state, whose order, uneven filling of the orbitals or slight distortion can give a site a gradient or an asymmetry that the structure's symmetry forbids. Where it makes a site's atoms differ, the largest is given. An NQR line leaves out the hyperfine field of that order, which would split it.", "The remaining notes are on the crystal's structure and ground state.", "In our tests on five chlorides and bromides, the gap in r²SCAN with a U was up to 1.5 eV too narrow. We have tested no fluoride, whose gap may be several eV too narrow.", "r²SCAN+U can choose the wrong magnetic order, or give one to a crystal that really has none.", "Where Cu is beyond divalent, the gap and the moments can be false: r²SCAN with a U gave both to LaCuO₃, whose films are paramagnetic metals (Wang et al., arXiv:2504.07369, 2025)."], "caution": "The crystal's structure or ground state is in some doubt; see the notes after the results.", "structure": {"cell": {"a": 7.165, "b": 7.788, "c": 11.071}, "sites": [["Tl", "4e", 0, 0.25, 0.5366], ["Cu", "4c", 0.25, 0.25, 0.25], ["In", "4a", 0, 0, 0], ["F", "4e", 0, 0.25, 0.2955], ["F", "4e", 0, 0.25, 0.9278], ["F", "16j", 0.2165, 0.0673, 0.1142]], "relaxed_in": "r²SCAN+U (U = 3 eV on Cu)", "starting_structure": "a calculated one from the Alexandria database"}, "values": {"sites": {"Tl": {"Vzz_1e21_V_per_m2": -6.51, "asymmetry": 0.64}, "Cu": {"Vzz_1e21_V_per_m2": 28.9, "asymmetry": 0.08, "Vzz_axis": "towards a neighbouring F", "isotope": "63Cu", "quadrupole_coupling_size_MHz": 154, "highest_NQR_line_MHz": 76.8}, "In": {"Vzz_1e21_V_per_m2": -5.57, "asymmetry": 0.68, "isotope": "115In", "quadrupole_coupling_size_MHz": 104, "highest_NQR_line_MHz": 16.7}, "F1": {"Vzz_1e21_V_per_m2": 12.9, "asymmetry": 0.45}, "F2": {"Vzz_1e21_V_per_m2": 9.73, "asymmetry": 0.3}, "F3": {"Vzz_1e21_V_per_m2": 8.3, "asymmetry": 0.42}}}, "ground_state": {"method": "r²SCAN+U", "program": "dft", "energy_above_hull_meV_per_atom": 29, "magnetic_order": "antiferromagnetic"}, "notes_on_the_results": {"notes": ["Among the atoms of Cu, Vzz lies along 2 different directions.", "By Löwdin's projections, Cu's d orbitals hold 9.13 electrons, and dxy + dx²−y² − (dxz + dyz)/2 − dz² is +0.82, with z along the axis of Vzz. These counts move charge from anions to cations, so they compare only between sites with like neighbours, and to about 0.03 electron. A positive imbalance makes Vzz more positive, but uneven p orbitals, which aren't counted, often outweigh it.", "The remaining notes are on the crystal's structure and ground state.", "The electrons with a U may settle in several states, and this is the lowest that a search found in this cell."]}, "run_times": {"this_property": ["r²SCAN+U single point with electric field gradients (18 atoms, 128 k-points, spin-polarised): 22 s on 16 vCPUs (AMD EPYC).", "r²SCAN+U single point (18 atoms, 128 k-points, spin-polarised): 64 s on 16 vCPUs (Intel Xeon).", "Together these used 23 vCPU-minutes."]}}